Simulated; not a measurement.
{"material": "amorphous In₇₄Mg₂₆ oxide", "family": "amorphous oxide semiconductors", "design": {"base": "In", "second": "Mg", "second_percent": 26, "third": null, "third_percent": 0, "fourth": null, "fourth_percent": 0}, "nominal_atomic_percent": {"In": 31.22, "Mg": 10.97, "O": 57.81}, "method": "One cell of this glass, which learned potentials quenched from the melt and DFT then relaxed. One cell's values scatter about the glass's. Springs kept the hot anions from pairing. So fast a quench leaves more disorder than a real glass has, and the composition may really crystallise or unmix. VASP then calculated the cells in r²SCAN+rVV10 at one k-point, without spin. A cell counts as relaxed if no force is over 0.15 eV/Å. A learned potential proposes how the ions follow a strain or a field, and directions in which it slides are pinned. That can leave one cell's modulus a fifth too high. The moduli are Voigt's averages, an upper bound. Neighbours are counted within 1.32 times the cation's usual distance to its three nearest anions, and their means are over the cations. The mean bond length averages each kind of bond's median. The formation energy is from the elements' crystals and molecules, whose runs had their own cutoff and k-meshes, with no correction. The electrons' responses are plain r²SCAN's. ε∞ is from our DFT code, by perturbation theory on a 3×3×3 mesh, with the cells as VASP had relaxed them. The ions' part of κ is VASP's, with Born charges from a finite field at one k-point. The spectrum is VASP's, of independent electrons on a 3×3×3 mesh, with the empty bands raised by HSE06's shift. Tauc's line is fitted where α is 30,000 to 200,000 per cm, and no gap is given where it ends well below the cells' lowest transitions. The index is at 633 nm, from our DFT code's ε∞, with that spectrum's dispersion.", "check_against_measurements": {"summary": "Against measurements on dense films and bulk glasses of oxides and oxynitrides, this method's mean error, and its root-mean-square error in a change, were: density 1% low and 5% (45 cases); Young's modulus 18% low and 21% (29 cases); index 1% high and 3% (34 cases); dielectric constant κ 3% low and 37% (76 cases); Tauc gap 13% low and 23% (31 cases, and 1 with no value). Over amorphous materials of all sorts, they were 1% high and 2% for 50 bond lengths, and 1% high and 13% for 53 coordination numbers. No formation energy or thermal conductivity was compared. Those cases had ε∞ from VASP's finite field at one k-point, so the index and κ with our DFT code's ε∞ haven't been compared with measurements.", "properties": {"density": {"bar": "met", "least_change_taken_as_resolved": "12%"}, "Young's modulus": {"bar": "missed, with an error in a change of 21% (23% among films), against a bar of 11% and 64% for predicting no change", "least_change_taken_as_resolved": "26%"}, "refractive index": {"bar": "missed, with an error in a change of 4.1% among films, against a bar of 3.5% and 19% for predicting no change", "least_change_taken_as_resolved": "7%"}, "dielectric constant κ": {"bar": "missed, with an error in a change of 37% (45% among films), against a bar of 15% and 90% for predicting no change", "least_change_taken_as_resolved": "57%"}, "mean bond length": {"bar": "missed, with an error in a change of 2.7% among films, against a bar of 2% and 22% for predicting no change", "least_change_taken_as_resolved": "4%"}, "mean coordination number": {"bar": "missed, with an error in a change of 13% (15% among films), against a bar of 10% and 69% for predicting no change", "least_change_taken_as_resolved": "17%"}}}, "atoms_in_the_cell": {"In": 32, "Mg": 11, "O": 59}, "density_g_per_cm3": 6.176, "youngs_modulus_gpa": 122.561, "mean_coordination": 5.465, "mean_bond_length_angstrom": 2.132, "formation_energy_ev_per_atom": -2.029, "static_dielectric_constant": 13.785, "refractive_index": 2.08, "bulk_modulus_gpa": 114.129, "shear_modulus_gpa": 46.389, "electronic_dielectric_constant": 4.111, "hse06_gap_between_levels_at_gamma_ev": 2.619, "failures": [], "structure_from_the_learned_potential": {"cubic_cell_side_angstrom": 10.956, "positions_angstrom": {"In": [[1.471, 4.794, 8.123], [8.654, 7.335, 1.799], [3.088, 7.77, 8.225], [5.596, 3.071, 4.081], [4.645, 10.68, 2.416], [2.523, 10.909, 7.973], [6.591, 7.91, 7.168], [1.971, 2.061, 10.37], [0.838, 7.141, 10.625], [8.386, 7.704, 9.871], [9.461, 5.459, 7.203], [9.569, 8.122, 4.778], [10.132, 0.385, 5.329], [8.192, 10.946, 2.46], [6.56, 8.849, 4.278], [0.698, 5.488, 2.904], [7.965, 1.922, 10.454], [10.063, 4.451, 10.563], [0.005, 9.035, 7.459], [7.964, 10.709, 7.817], [10.298, 2.151, 8.006], [2.179, 10.636, 4.931], [6.115, 10.058, 10.421], [2.897, 9.928, 10.903], [3.276, 2.636, 2.093], [10.385, 10.246, 10.514], [10.607, 2.077, 2.322], [1.407, 3.275, 5.143], [6.791, 4.901, 9.361], [4.336, 5.165, 6.718], [3.772, 5.366, 0.12], [6.787, 4.636, 1.47]], "Mg": [[7.307, 3.026, 7.044], [3.004, 8.121, 2.579], [7.127, 5.586, 4.452], [4.296, 2.268, 7.209], [8.914, 3.3, 4.46], [3.808, 5.525, 3.388], [5.592, 7.518, 1.405], [5.409, 0.383, 5.384], [1.545, 7.347, 5.558], [4.919, 2.055, 10.203], [0.687, 9.757, 2.418]], "O": [[6.44, 3.295, 10.801], [1.257, 8.473, 9.062], [0.93, 1.348, 4.534], [1.338, 0.084, 10.003], [8.743, 1.522, 6.674], [10.015, 8.146, 0.314], [2.861, 3.572, 6.713], [8.548, 3.604, 8.751], [2.543, 6.074, 9.58], [6.376, 10.917, 3.626], [6.972, 9.074, 8.825], [5.161, 5.129, 4.838], [3.596, 0.519, 6.233], [7.149, 0.442, 0.782], [2.029, 9.067, 6.496], [2.608, 10.088, 3.002], [7.413, 3.816, 3.347], [10.236, 10.895, 1.568], [0.628, 5.392, 0.829], [9.229, 9.697, 6.28], [0.197, 9.594, 4.336], [3.824, 9.596, 9.025], [1.449, 1.974, 1.423], [2.094, 6.834, 3.809], [2.425, 6.214, 6.851], [0.593, 3.226, 9.367], [3.489, 3.375, 0.013], [9.132, 1.391, 3.739], [9.375, 0.828, 9.393], [5.89, 2.176, 5.933], [5.576, 3.896, 7.946], [8.412, 9.015, 3.222], [8.171, 4.465, 5.884], [4.864, 4.046, 2.321], [6.46, 0.891, 9.126], [3.974, 0.827, 0.663], [0.03, 3.854, 6.731], [3.444, 1.64, 8.867], [7.536, 7.312, 5.367], [10.673, 3.759, 3.711], [9.503, 9.245, 8.901], [10.665, 5.818, 8.986], [4.86, 8.561, 3.258], [9.376, 2.877, 0.797], [10.631, 7.139, 6.323], [4.915, 6.907, 7.682], [7.838, 6.449, 8.255], [0.506, 0.387, 7.227], [4.209, 1.52, 3.613], [5.73, 5.966, 10.823], [8.419, 5.692, 0.176], [9.962, 6.678, 3.288], [2.394, 4.111, 3.491], [6.338, 9.8, 6.212], [6.886, 6.453, 2.613], [4.695, 9.224, 0.743], [1.674, 8.615, 1.056], [3.806, 6.574, 1.725], [7.255, 8.426, 0.544]]}}, "structure_relaxed_by_dft": {"cubic_cell_side_angstrom": 10.952, "positions_angstrom": {"In": [[1.475, 4.789, 8.129], [8.65, 7.329, 1.802], [3.097, 7.764, 8.226], [5.586, 3.067, 4.076], [4.636, 10.681, 2.412], [2.532, 10.897, 7.97], [6.601, 7.901, 7.17], [1.973, 2.061, 10.358], [0.832, 7.135, 10.619], [8.386, 7.706, 9.869], [9.461, 5.457, 7.202], [9.567, 8.117, 4.777], [10.131, 0.385, 5.33], [8.186, 10.941, 2.457], [6.558, 8.833, 4.267], [0.7, 5.482, 2.904], [7.956, 1.923, 10.451], [10.061, 4.449, 10.562], [0.012, 9.031, 7.458], [7.957, 10.707, 7.814], [10.298, 2.15, 8.005], [2.185, 10.636, 4.916], [6.09, 10.055, 10.412], [2.887, 9.913, 10.901], [3.273, 2.644, 2.085], [10.385, 10.248, 10.508], [10.604, 2.075, 2.325], [1.405, 3.277, 5.142], [6.786, 4.909, 9.36], [4.335, 5.16, 6.715], [3.767, 5.364, 0.126], [6.784, 4.637, 1.471]], "Mg": [[7.302, 3.026, 7.048], [2.994, 8.117, 2.58], [7.122, 5.582, 4.462], [4.288, 2.262, 7.192], [8.908, 3.296, 4.455], [3.812, 5.526, 3.388], [5.593, 7.515, 1.394], [5.426, 0.371, 5.391], [1.55, 7.336, 5.562], [4.917, 2.067, 10.188], [0.674, 9.745, 2.414]], "O": [[6.434, 3.298, 10.796], [1.275, 8.481, 9.068], [0.931, 1.351, 4.526], [1.339, 0.085, 10.001], [8.736, 1.525, 6.675], [10.01, 8.142, 0.325], [2.859, 3.568, 6.708], [8.549, 3.606, 8.753], [2.546, 6.075, 9.576], [6.37, 10.91, 3.622], [6.97, 9.071, 8.826], [5.159, 5.123, 4.837], [3.608, 0.509, 6.223], [7.139, 0.44, 0.78], [2.04, 9.065, 6.492], [2.598, 10.088, 2.977], [7.407, 3.814, 3.347], [10.232, 10.894, 1.57], [0.633, 5.382, 0.829], [9.224, 9.689, 6.279], [0.195, 9.598, 4.333], [3.843, 9.587, 9.032], [1.442, 1.998, 1.414], [2.093, 6.83, 3.809], [2.425, 6.208, 6.856], [0.589, 3.23, 9.371], [3.487, 3.376, 0.002], [9.125, 1.389, 3.742], [9.369, 0.828, 9.392], [5.89, 2.174, 5.933], [5.569, 3.895, 7.949], [8.409, 9.01, 3.221], [8.165, 4.46, 5.883], [4.86, 4.054, 2.315], [6.45, 0.897, 9.118], [3.977, 0.823, 0.642], [0.031, 3.856, 6.735], [3.445, 1.641, 8.853], [7.546, 7.303, 5.368], [10.667, 3.761, 3.716], [9.507, 9.234, 8.896], [10.664, 5.828, 8.993], [4.834, 8.559, 3.285], [9.37, 2.874, 0.798], [10.629, 7.13, 6.325], [4.917, 6.907, 7.669], [7.838, 6.445, 8.249], [0.512, 0.393, 7.225], [4.194, 1.518, 3.604], [5.724, 5.975, 10.819], [8.409, 5.685, 0.176], [9.971, 6.679, 3.286], [2.396, 4.113, 3.489], [6.35, 9.79, 6.211], [6.879, 6.459, 2.625], [4.684, 9.212, 0.755], [1.662, 8.602, 1.057], [3.808, 6.579, 1.729], [7.247, 8.43, 0.548]]}}, "run_times": ["melt and quench on the learned potential PET-MAD-S 1.6, 2 runs (97 atoms): 2,292 to 3,904 s each on 16 vCPUs (AMD EPYC, Intel Xeon).", "r²SCAN response to a field in our DFT code, 4 runs (97 to 102 atoms): 27 to 29 s each on one H100."]}